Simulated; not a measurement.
{"formula": "NaSr2AlP3", "space_group": "C2/m", "property": "relaxed structure and formation energy", "method": {"name": "r²SCAN", "program": "dft", "known_error": "On compounds other than oxides and halides in our tests, it missed measured formation enthalpies by 0.06 eV per atom and volumes by 1.6% on average. Its competing phases and elements may have used any of our builds. Put on one zero, their energies agreed within 0.13 meV per atom in nine of ten, but about one magnetic run in fifty ended in another state."}, "notes": ["A learned potential took the relaxation's first steps, and DFT finished it. No distortion of lower symmetry was looked for, except any that an order of spins or orbitals brings, so the crystal may be unstable against one.", "The hull is built from a list of measured and predicted phases of these elements, in the same method. Most of those were relaxed by a learned potential and then loosely by DFT, which in a few left the potential's cell as it was.", "A label such as Na1 counts that element's sites, in the structure's order.", "Our list of phases has no other structure of this formula, so none was compared."], "caution": "Some of these results are doubtful; see the notes after them.", "values": {"formation_energy_eV_per_atom": -1.07, "energy_above_hull_meV_per_atom": 0, "cohesive_energy_eV_per_atom": 3.7, "band_gap_eV": 0.56, "gap_is_direct": true, "least_direct_gap_eV": 0.56, "density_g_per_cm3": 3.14, "volume_Å3_per_atom": 24.01, "magnetic_order": "none", "dimensions_of_bonding": 3, "is_polar": false, "nearest_neighbours_Å": {"P–P": 2.27, "Al–P": 2.35, "Na–P": 2.73, "Sr–P": 3.03}, "neighbours": {"Na1": "6 P (2 at 2.88, 2 at 3.17 and 2 at 3.31 Å) and 2 Al at 3.15 Å [NaP₆ octahedron, uneven bonds, angles 68 to 107°]", "Na2": "4 P (2 at 2.73, 1 at 3.03 and 1 at 3.52 Å) and 2 Na at 3.36 Å [NaP₄, with angles of 81, 97, 100 and 157°; 1 more P at 3.90 Å]", "Sr1 and Sr2": "6 P at 3.03 to 3.21 Å [SrP₆ octahedron, angles 78 to 102°]", "Sr3": "8 P at 3.09 to 3.74 Å, 2 Al at 3.32 and 3.74 Å, 2 Na at 3.75 and 3.83 Å and 1 Sr at 3.75 Å", "Al1": "4 P (1 at 2.36, 2 at 2.40 and 1 at 2.54 Å) and 1 Al at 2.87 Å [AlP₄ tetrahedron, angles 101 to 112°]", "Al2": "4 P (1 at 2.35, 2 at 2.39 and 1 at 2.44 Å) and 1 Al at 2.87 Å [AlP₄ tetrahedron, angles 100 to 115°]", "P1": "1 P at 2.27 Å, 1 Al at 2.54 Å (P–P–Al 114°), 6 Sr (2 at 3.19, 2 at 3.44 and 2 at 3.46 Å) and 1 Na at 3.52 Å", "P2": "1 Al at 2.36 Å, 3 Na (2 at 2.88 and 1 at 3.03 Å) and 4 Sr (2 at 3.19 and 2 at 3.21 Å)", "P3": "2 Al at 2.35 and 2.44 Å (80° apart), 4 Sr (2 at 3.10 and 2 at 3.15 Å) and 2 Na at 3.31 Å", "P4": "1 P at 2.28 Å and 6 Sr (2 at 3.09, 2 at 3.11 and 2 at 3.18 Å)", "P5": "2 Al at 2.39 and 2.40 Å (74° apart), 2 Na at 2.73 and 3.17 Å and 4 Sr (3 at 3.03 to 3.31 and 1 at 3.74 Å)"}, "shortest_distances_of_other_pairs_Å": {"Na–Sr": 3.39}, "lowest_mixture_of_other_formulas": [{"formula": "Sr3Al2P4", "space_group": "C2/c", "share_of_atoms": 0.5, "formation_energy_eV_per_atom": -1.191, "structure_is_from": "the Materials Project"}, {"formula": "Na3Sr3AlP4", "space_group": "P6_3mc", "share_of_atoms": 0.349, "formation_energy_eV_per_atom": -1.01, "structure_is_from": "the Materials Project"}, {"formula": "NaP", "space_group": "P2_1/c", "share_of_atoms": 0.095, "formation_energy_eV_per_atom": -0.514, "structure_is_by_analogy": true}, {"formula": "Sr3P4", "space_group": "Fdd2", "share_of_atoms": 0.056, "formation_energy_eV_per_atom": -1.147, "structure_is_from": "the Materials Project"}], "energy_above_that_mixture_meV_per_atom": -9}, "structure": {"cell": {"a": 13.441, "b": 9.062, "c": 11.541, "beta": 107}, "sites": [["Na", "4g", 0, 0.1967, 0], ["Na", "4i", 0.146, 0, 0.2347], ["Sr", "4e", 0.25, 0.25, 0], ["Sr", "4f", 0.25, 0.25, 0.5], ["Sr", "8j", 0.0297, 0.278, 0.6859], ["Al", "4i", 0.1973, 0, 0.7329], ["Al", "4i", 0.4094, 0, 0.8827], ["P", "4i", 0.0868, 0, 0.5123], ["P", "4i", 0.0896, 0, 0.8618], ["P", "4i", 0.4107, 0, 0.0942], ["P", "4i", 0.4126, 0, 0.4868], ["P", "8j", 0.1839, 0.2959, 0.2279]], "relaxed_in": "r²SCAN", "before_relaxation": {"source": "a calculated one from the Materials Project", "space_group": "C2/m", "cell": {"a": 13.501, "b": 9.093, "c": 11.572, "beta": 106.81}, "sites": [["Na", "4g", 0, 0.199, 0], ["Na", "4i", 0.1427, 0, 0.2312], ["Sr", "4e", 0.25, 0.25, 0], ["Sr", "4f", 0.25, 0.25, 0.5], ["Sr", "8j", 0.0294, 0.2782, 0.6858], ["Al", "4i", 0.1975, 0, 0.7326], ["Al", "4i", 0.4099, 0, 0.8822], ["P", "4i", 0.0864, 0, 0.5121], ["P", "4i", 0.0907, 0, 0.8634], ["P", "4i", 0.4098, 0, 0.0941], ["P", "4i", 0.4128, 0, 0.4865], ["P", "8j", 0.1831, 0.2958, 0.2285]]}}, "notes_on_the_results": {"notes": ["With a gap as narrow as this crystal's, r²SCAN can put the wrong valley lowest, as it does in Ge.", "Through its 6 P, Na1 shares faces with 4 Sr and 2 Al, edges with 4 Na, and corners with 12 Sr and 4 Al. Through its 4 P, Na2 shares faces with 2 Sr, edges with 2 Na and 2 Sr, and corners with 8 Sr and 6 Al. Through its 6 P, Sr1 shares faces with 2 Na and 2 Sr, edges with 2 Sr and 4 Al, and corners with 8 Na, 8 Sr (Sr–P–Sr 137 to 152°) and 2 Al. Through its 6 P, Sr2 shares faces with 4 Sr, edges with 2 Na, 2 Sr and 2 Al, and corners with 2 Na, 10 Sr (Sr–P–Sr 129 to 145°) and 2 Al. Through its 8 P, Sr3 shares faces with 2 Na, 6 Sr and 1 Al, edges with 2 Sr and 1 Al, and corners with 5 Na, 9 Sr and 4 Al. Through its 4 P, Al1 shares faces with 2 Sr, edges with 4 Sr and 1 Al, and corners with 8 Na and 4 Sr. Through its 4 P, Al2 shares faces with 2 Na, edges with 4 Sr and 2 Al, and corners with 2 Na and 8 Sr.", "The formation energy is relative to bcc Na, fcc Sr (ferromagnetic in r²SCAN, unlike the real metal; the moments lower that metal by about 8 meV per Sr atom), fcc Al and black P (measured enthalpies usually start from red P or else from white P, which lies higher).", "The NaP in the mixture lies 4 meV per atom below a measured form, which is in space group P2_12_12_1 (COD 1528277).", "The relaxed crystal is itself among the listed phases, one from the Materials Project, and the Materials Project or the COD lists a sample in its space group.", "No moments survive from a start with parallel spins.", "The band gap is direct, at the zone-boundary point k = (1, 0, 0). Here k is in the reciprocal axes of the conventional cell.", "At its size, the gap in r²SCAN is typically 20 to 40% too narrow, by our tests, and can be under half the real one."]}, "run_times": {"relaxation_and_ground_state": ["The learned potential PET-MAD, first guess at the structure, which DFT may not use (28 atoms): 15 s on 4 vCPUs (AMD EPYC).", "r²SCAN single point, 2 runs (28 atoms): 11 s (18 k-points, spin-polarised) and 12 s (72 k-points) on 16 vCPUs (AMD EPYC).", "r²SCAN relaxation (28 atoms, 30 k-points, 5 steps): 13 s on 16 vCPUs (AMD EPYC).", "r²SCAN single point with band energies, 2 runs (28 atoms, 45 k-points): 12 s (bands at 11 k-points) and 25 s (bands at 77 k-points) on 16 vCPUs (AMD EPYC).", "Together these used 20 vCPU-minutes."]}}